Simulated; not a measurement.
{"formula": "AlTi2O5", "space_group": "Cmcm", "property": "surface energy and work function", "of": {"face": "(0 0 1)", "termination": "Ti, with O at 0.15 Å beneath it as cut"}, "method": {"name": "r²SCAN on a slab", "program": "dft", "known_error": "In our r²SCAN tests on four faces of Fe and Ni, work functions were 0.25 to 1.0 eV too low, and Fe's mean surface energy matched measurement; other magnets' are untested."}, "notes": ["The slab was started in the crystal's magnetic order, and no other was tried at the face.", "The surface stress is rough: in our test on one face of a metal, it went from 0.8 to 1.9 N/m with the mesh and the thickness.", "The moments are sizes, for each element's outermost atoms, however deep those lie. Each is within a sphere whose radius is about 0.4 of its atom's shortest bond, so a change in that bond at the face changes the value by that alone.", "The cut breaks 22.2 Ti–O (1.95 to 2.30 Å) bonds per nm², for the two new faces together.", "The slab's atoms weren't shaken in DFT, so any distortion that orders the orbitals at the face may have been missed. In our tests with a U on six faces whose ions have a choice of orbitals, shaking lowered two surface energies, by 12 and 23%.", "The slab is bare and stoichiometric. A learned potential (PET-OMat) chose its cut and starting positions, from which r²SCAN relaxed it. A reconstruction may have been missed, and no other thickness was tried.", "The remaining notes are on the crystal's structure and ground state.", "Without a U, r²SCAN can turn an insulating oxide or halide with moments into a metal.", "r²SCAN can give a metal moments that are too large, or that the real one lacks, and can choose the wrong order."], "caution": "Some of these results are doubtful; see the notes after them.", "values": {"surface_energy_J_per_m2": 1.34, "work_function_eV": 3.64, "tensile_surface_stress_averaged_over_directions_N_per_m": 0.0, "outer_atoms_move_out_from_slab_middle_A": {"Ti": -0.38}, "moment_within_spheres_of_topmost_atoms_μB": {"Ti": 0.31}, "their_moment_within_spheres_in_the_crystal_μB": {"Ti": 0.34}}, "structure": {"cell": {"a": 3.714, "b": 9.712, "c": 9.615}, "sites": [["Al", "4c", 0, 0.1915, 0.25], ["Ti", "8f", 0, 0.1319, 0.5693], ["O", "4c", 0, 0.7415, 0.25], ["O", "8f", 0, 0.0542, 0.1182], ["O", "8f", 0, 0.3127, 0.085]], "relaxed_in": "r²SCAN", "starting_structure": "a calculated one from the Alexandria database", "slab": {"atoms": 32, "thickness_A": 19.2, "surface_cell": {"a": 3.71, "b": 5.2, "gamma": 69.1}}}, "ground_state": {"method": "r²SCAN", "program": "dft", "energy_above_hull_meV_per_atom": 28, "magnetic_order": "ferromagnetic"}, "notes_on_the_results": {"notes": ["In r²SCAN+U (U = 1.4 eV on Ti) the crystal has a gap of 0.19 eV. Here it's relaxed and cut without the U, which our slabs keep only for closed shells, or for magnets with a clear gap. The slab's d or f electrons may still have settled in other orbitals than the crystal's, which isn't checked directly.", "Another cut of this face gives 1.3 J/m²."]}, "run_times": {"this_property": ["The learned potential PET-OMat, first guess at the structure, which DFT may not use (16 atoms): 14 s on 4 vCPUs (AMD EPYC).", "The learned potential PET-OMat, screening and relaxations of candidate slabs, 4 runs: from 44 s (at most 96 atoms, 1 face) to 4.5 min (at most 96 atoms, 14 faces) on 16 vCPUs (Intel Xeon), summing to 9.4 min.", "r²SCAN relaxation in a fixed cell, 4 runs (spin-polarised, cell with vacuum): from 77 s (32 atoms, 100 k-points, 8 steps) to 6.9 min (64 atoms, 40 k-points, 8 steps) on 16 vCPUs (AMD EPYC), summing to 16 min.", "r²SCAN single point, 8 runs (spin-polarised): from 34 s (16 atoms, 1,575 k-points) to 5.1 min (64 atoms, 90 k-points, cell with vacuum) on 16 vCPUs (AMD EPYC), summing to 20 min.", "Together these used 12 vCPU-hours.", "These runs were for 4 cuts of its faces together."]}}